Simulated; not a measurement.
{"formula": "SiTe", "space_group": "C2", "property": "large polarons", "method": {"name": "r²SCAN+rVV10, by Fröhlich's model and Feynman's solution of it, from the band masses, the Born charges and the vibrations at Γ, with the response to a field in r²SCAN", "program": "dft", "known_error": "In our tests on six simple semiconductors and halides, the electrons' coupling lay within 20% of the value that follows from measurements in five (listed by Devreese, arXiv:cond-mat/0004497) and was half of it in CuCl (whose measured phonon we took from memory), and holes, edges of d or f bands and compounds of Pb, Bi or Po weren't tested."}, "notes": ["Spin–orbit coupling is left out. Where an edge is made of the levels of Te, other than s levels, it can change that carrier's mass severalfold, and the other values change with the mass.", "Masses are in electron masses, at the polar phonons' energy from each band edge, and α is the Fröhlich coupling. The model leaves out short-range forces, which can trap a carrier whatever its α.", "Here k is in the reciprocal vectors of the cell that is given.", "The remaining notes are on the crystal's structure and ground state.", "Without spin–orbit coupling, a narrow gap in r²SCAN+rVV10 of a compound of Sb, Te, Hg or Tl can be too wide as well as too narrow."], "caution": "Some of these results are doubtful; see the notes after them.", "values": {"electron_frohlich_coupling": 0.254, "electron_polaron_binding_meV": 5.2, "electron_polaron_mass_m_e": 0.38, "hole_frohlich_coupling": 0.27, "hole_polaron_binding_meV": 6.0, "hole_polaron_mass_m_e": 0.39, "mean_longitudinal_polar_phonon_meV": 20}, "structure": {"cell": {"a": 8.525, "b": 4.097, "c": 7.482, "beta": 109.34}, "sites": [["Si", "4c", 0.1798, 0, 0.4995], ["Te", "4c", 0.0826, 0.9346, 0.7833]], "relaxed_in": "r²SCAN+rVV10", "starting_structure": "a calculated one from the Alexandria database"}, "ground_state": {"method": "r²SCAN+rVV10", "program": "dft", "energy_above_hull_meV_per_atom": 112, "magnetic_order": "none"}, "notes_on_the_results": {"notes": ["ε∞ is 10.39 and ε₀ is 12.6, and 1/ε∞ − 1/ε₀, as a mean over directions, is 0.0154. The longitudinal polar modes that screen most lie between 11 and 35 meV. One mean stands for them only roughly.", "Electrons, at a point near k = (0.48, 0, −0.58): the conductivity mass is 0.36, and α uses ⟨√m⟩² = 0.42. Summed over the polar modes, α is 0.25, and with a mean phonon of 21 meV the length √(ħ/2mω) is 21.1 Å. The polaron is bound by 5.2 meV, and its mass is 0.38. With the band's anisotropy, the coupling is taken to add to the polaron's mass as α = 0.34 would in a round band. By direction and band, the masses run from about 0.19 to 1.4 or more, so one mass stands for them only roughly.", "Holes, at a point near k = (1, 0.11, −0.5): the conductivity mass is 0.36, and α uses ⟨√m⟩² = 0.52. Summed over the polar modes, α is 0.27, and with a mean phonon of 22 meV the length √(ħ/2mω) is 18.2 Å. The polaron is bound by 6.0 meV, and its mass is 0.39. With the band's anisotropy, the coupling is taken to add to the polaron's mass as α = 0.49 would in a round band. By direction and band, the masses run from about 0.14 to 2.5 or more, so one mass stands for them only roughly.", "With so narrow a calculated gap, ε∞ and a light band's mass can be far off, and the polarons' values with them.", "The remaining notes are on the crystal's structure and ground state.", "Another structure of this formula, one from Alexandria in space group Cmc2_1, lies 54 meV per atom below the crystal."]}, "run_times": {"this_property": ["r²SCAN+rVV10 finite-difference Γ-point phonons with their ground state (4 atoms, 192 k-points): 40 s on 16 vCPUs (Intel Xeon).", "r²SCAN DFPT permittivity and Born charges with their ground state (4 atoms, 192 k-points, 1,372-point k-mesh for the density and further k-points of its own for the field's response): 35 s on 16 vCPUs (AMD EPYC).", "r²SCAN+rVV10 single point with band energies, 6 runs (4 atoms, 192 k-points): from 4 s (bands at 17 k-points) to 15 s (bands at 22 k-points) on 4 vCPUs, summing to 46 s.", "Together these used 23 vCPU-minutes."]}}